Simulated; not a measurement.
{"formula": "WCrFeAl", "space_group": "F-43m", "property": "magnetic ground state among collinear orders", "method": {"name": "r²SCAN", "program": "dft", "known_error": "On metals of V to Ni other than oxides and halides in our tests, it told rightly whether a magnet has a net moment or is an antiferromagnet in 82 of 96, made strong magnets' net moments 14% too large on average, and gave moments to 13 of 22 that have no magnetic order. Its competing phases and elements may have used any of our builds. Put on one zero, their energies agreed within 0.13 meV per atom in nine of ten, but about one magnetic run in fifty ended in another state."}, "notes": ["The moments are spins alone, and a site's is that within a sphere whose radius is about 0.4 of its atom's shortest bond.", "The values with spin–orbit coupling rest on a further run, with no atom moved and the spins started along c. All the others leave it out.", "Moments that are too large can reverse the polarisation's sign, as they do in iron.", "r²SCAN puts the magnetic metals Cr, Fe and Co too low in energy beside many of their compounds, so one that has been made can seem unstable, most of all where that element is among its competing phases.", "In our tests r²SCAN made most magnetic metals' net moments too large, a few by over half. A weak moment can be several times too large, and even a large one may not be real."], "caution": "Some of these results are doubtful; see the notes after them.", "values": {"magnetic_order": "ferrimagnetic", "kind_of_order_is_decided_in_this_method": true, "net_moment_μB_per_formula_unit": 1.1, "magnetisation_T": 0.25, "site_moments_μB": {"W": -0.17, "Cr": [1.59, -0.04], "Fe": [2.13, -1.0]}, "spin_polarisation_at_fermi_level_percent": -50, "with_spin_orbit": {"sizes_of_spin_moments_μB": {"W": 0.16, "Cr": {"from": 0.04, "to": 1.58}, "Fe": {"from": 0.98, "to": 2.09}}, "net_spin_moment_μB_per_formula_unit": 1.08}, "without_it_on_the_same_k_points": {"sizes_of_spin_moments_μB": {"W": 0.16, "Cr": {"from": 0.05, "to": 1.57}, "Fe": {"from": 0.99, "to": 2.11}}, "net_spin_moment_μB_per_formula_unit": 1.07}, "list_of_orders": [{"order": "parallel spins on Cr and Fe with the smaller Fe opposed (0.3 to 1.1 μB on Fe)", "energy_meV_per_magnetic_atom": -0.5}, {"order": "parallel spins (0.5 μB on Fe)", "energy_meV_per_magnetic_atom": 0}, {"order": "spins opposed in 1/3 of the Cr–Fe pairs at 2.95 Å and 2/3 of the Cr–Cr pairs at 4.17 Å", "energy_meV_per_magnetic_atom": 29}]}, "structure": {"cell": {"a": 5.928}, "sites": [["W", "4a", 0, 0, 0], ["Cr", "4c", 0.25, 0.25, 0.25], ["Fe", "4d", 0.75, 0.75, 0.75], ["Al", "4b", 0.5, 0.5, 0.5]], "relaxed_in": "r²SCAN", "starting_structure": "a calculated one from the Open Quantum Materials Database"}, "ground_state": {"method": "r²SCAN", "program": "dft", "energy_above_hull_meV_per_atom": 195}, "notes_on_the_results": {"notes": ["By their coarse meshes of k-points, the list's energies can be several meV off.", "The polarisation is averaged over about 0.1 eV, and is negative since it favours the minority spin.", "Spins are opposed in 1/3 of the Cr–Fe pairs at 2.96 Å and in none of the Cr–Cr pairs at 4.19 Å.", "This is the lowest state found from 15 collinear starts. The list's distances and energies, per magnetic atom, are from rougher runs with fewer k-points, on the structure relaxed from parallel spins. The order that ends lowest has 1/3 of Cr–Fe at 2.95 Å and none of Cr–Cr at 4.17 Å opposed. With the two compared states relaxed and with the full k-points, this state lies 15.2 meV per magnetic atom below the state that is the list's zero. The list leaves out further states, from +48 up. The atoms that count as magnetic here are half of the Cr and all of the Fe.", "In its magnetic order, a distortion strains the crystal by up to 0.8% and shifts atoms by up to 0.06 Å, which is averaged out in the structure that is given."]}}